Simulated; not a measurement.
{"formula": "Zr5Ge3", "space_group": "P6_3/mcm", "property": "relaxed structure and ground state", "method": {"name": "r²SCAN", "program": "ABINIT 10.8.3", "in_general": "The crystal is relaxed with density functional theory in ABINIT, a plane-wave PAW code, using r²SCAN, a meta-GGA functional, with spin. DFT starts from a learned potential's guess (PET-MAD or PET-OMat) where that lies near the starting structure, and from the starting structure too where the guess goes far. A few collinear magnetic orders are tried wherever a moment survives, and the relaxation keeps the starting symmetry unless such an order lowers it. All this is at 0 K, for perfectly ordered crystals, without zero-point energy, spin–orbit coupling, a Hubbard U or long-range dispersion forces. ABINIT's PAW files are the JTH set, which was made with PBE."}, "structure": {"cell": {"a": 8.086, "c": 5.614}, "sites": [["Zr", "4d", "1/3", "2/3", 0], ["Zr", "6g", 0.2542, 0, 0.25], ["Ge", "6g", 0.6127, 0, 0.25]], "relaxed_in": "r²SCAN", "starting_structure": "a calculated one from the Materials Project", "before_relaxation": {"space_group": "P6_3/mcm", "cell": {"a": 8.077, "c": 5.62}, "sites": [["Zr", "4d", "1/3", "2/3", 0], ["Zr", "6g", 0.2541, 0, 0.25], ["Ge", "6g", 0.6119, 0, 0.25]]}}, "values": {"volume_Å3_per_atom": 19.87, "density_g_per_cm3": 7.04, "formation_energy_eV_per_atom": -0.874, "band_gap_eV": 0.0, "magnetic_order": "none"}, "notes_on_the_results": {"notes": ["Relaxed Zr₅Ge₃: space group P6_3/mcm, 16 atoms in the primitive cell, 19.87 Å³ per atom, 7.04 g/cm³", "Neighbours: Zr1 has 8 Zr (2 at 2.81 and 6 at 3.37 Å) and 6 Ge at 2.87 Å. Zr2 has 5 Ge (2 at 2.76, 1 at 2.90 and 2 at 3.01 Å) and 10 Zr (4 at 3.37, 4 at 3.48 and 2 at 3.56 Å). Ge has 9 Zr at 2.76 to 3.01 Å. The shortest Ge–Ge distance is 3.35 Å.", "Formation energy: −0.874 eV per atom, from ω-Zr (space group P6/mmm, lower in r²SCAN than its usual form) and Ge (space group Fd-3m).", "Magnetism: no moments. No lower state came from starting with parallel spins.", "Band gap (r²SCAN): none, so it is a metal. The density of states at the Fermi level, averaged over about 0.1 eV, is 0.44 per eV per atom."]}, "run_times": {"this_calculation": ["ABINIT, r²SCAN single point, 4 runs (16 atoms): from 4.2 min (96 k-points, light settings) to 14 min (96 k-points, spin-polarised, light settings) on 16 vCPUs (Intel Xeon), summing to 32 min.", "The learned potential PET-OMat, finite-difference Hessian to precondition DFT's relaxation, 2 runs (16 atoms): 7 to 12 s each on 4 vCPUs.", "ABINIT, r²SCAN relaxation, 2 runs (16 atoms, 3 steps): 13 min (175 k-points) and 17 min (96 k-points) on 16 vCPUs (Intel Xeon).", "ABINIT, r²SCAN single point with band energies (16 atoms, 175 k-points, bands at 68 k-points): 21 min on 16 vCPUs (AMD EPYC).", "Together these used 22 vCPU-hours."]}}